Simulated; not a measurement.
{"formula": "C10H10N2O", "space_group": "P-1", "property": "spin–orbit splittings at the band edges", "method": {"name": "r²SCAN with spin–orbit coupling", "program": "dft", "known_error": "In our tests on 11 semiconductors with no atom heavier than tellurium, r²SCAN's split-off energies were typically 5% under the measured ones (in Carrier and Wei, arXiv:cond-mat/0403409), while its gaps are usually too narrow, and its spin splittings have had only one test against measurement (Sakano et al., arXiv:1205.3005)."}, "notes": ["The bands, and so the gap, were made self-consistent with spin–orbit coupling, with no atom moved.", "The crystal has an inversion, which with time reversal keeps every level twofold, so no band's spins are split.", "Coordinates of k are in the reciprocal axes of the conventional cell.", "The remaining notes are on the crystal's structure and ground state.", "In a crystal of molecules, the gap in r²SCAN+rVV10 was typically 35 to 45% narrower than by G₀W₀ in our tests."], "structure": {"cell": {"a": 5.603, "b": 7.489, "c": 10.144, "alpha": 107.26, "beta": 101.13, "gamma": 95.28}, "sites": [["C", "2i", -0.0079, 0.4323, 0.3021], ["C", "2i", 0.0358, 0.2986, 0.0604], ["C", "2i", 0.0641, 0.8243, 0.0874], ["C", "2i", 0.1, 0.6898, 0.8359], ["C", "2i", 0.2223, 0.5437, 0.3395], ["C", "2i", 0.2318, 0.0447, 0.3755], ["C", "2i", 0.2675, 0.4126, 0.0998], ["C", "2i", 0.3208, 0.9321, 0.1286], ["C", "2i", 0.3601, 0.5329, 0.2374], ["C", "2i", 0.3931, 0.0726, 0.2796], ["H", "2i", 0.0978, 0.0931, 0.6198], ["H", "2i", 0.1188, 0.5588, 0.6203], ["H", "2i", 0.2804, 0.7745, 0.8625], ["H", "2i", 0.2967, 0.6402, 0.4462], ["H", "2i", 0.3876, 0.2179, 0.2787], ["H", "2i", 0.3719, 0.4057, 0.0196], ["H", "2i", 0.3377, 1.0078, 0.0529], ["H", "2i", 0.4191, 0.9307, 0.6676], ["H", "2i", 0.4493, 0.83, 0.1144], ["H", "2i", 0.4602, 0.3804, 0.7338], ["O", "2i", 0.289, 0.1294, 0.5047], ["N", "2i", 0.0142, 0.9283, 0.3151], ["N", "2i", 0.075, 0.175, 0.8251]], "relaxed_in": "r²SCAN+rVV10", "starting_structure": "a measured one from the Crystallography Open Database"}, "values": {"r²SCAN_gap_without_the_coupling_eV": 2.89, "r²SCAN_gap_with_the_coupling_eV": 2.89, "valence_top_at": "near k = (−0.17, 0.12, 0.5)", "conduction_bottom_at": "near k = (0.48, −0.1, 0.06)", "valence_spin_splitting_meV": 0, "valence_spin_splitting_coefficient_α_eV_Å": 0, "conduction_spin_splitting_meV": 0, "conduction_spin_splitting_coefficient_α_eV_Å": 0}, "ground_state": {"method": "r²SCAN+rVV10", "program": "dft", "energy_above_hull_meV_per_atom": 200, "magnetic_order": "none"}, "notes_on_the_results": {"notes": ["Without the coupling, neither edge is a threefold level that lies clear of the other bands, so no split-off energy is given.", "The remaining notes are on the crystal's structure and ground state.", "Its volume ends 8% smaller and its cell's b ends 8% shorter than in the measured structure from which it began. The calculation leaves out thermal and zero-point expansion."]}, "run_times": {"this_property": ["r²SCAN single point, 2 runs (46 atoms): 10 s (30 k-points) and 25 s (120 k-points) on 16 vCPUs (Intel Xeon).", "r²SCAN single point with band energies, 2 runs (46 atoms, 30 k-points): 12 s (bands at 38 k-points) and 26 s (bands at 115 k-points) on 16 vCPUs (Intel Xeon).", "r²SCAN+SOC single point with band energies (46 atoms, 30 k-points, with a search for the band edges over many further k-points): 38 s on 16 vCPUs (Intel Xeon).", "Together these used 30 vCPU-minutes."]}}